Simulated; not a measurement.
{"formula": "YF3", "space_group": "Cmcm", "property": "Seebeck coefficient against doping and temperature", "of": {"carriers": "holes"}, "method": {"name": "Boltzmann equation at a constant relaxation time, on r²SCAN's bands with spin–orbit coupling", "program": "The DFT code and BoltzTraP2 26.3.1", "known_error": "In our only tests with gaps over 1 eV in r²SCAN, on three oxides and TiCoSb, whose gaps reach 2.2 eV, it fell short of all 14 measured coefficients, typically by a third."}, "notes": ["BoltzTraP2 interpolated the bands from 150 k-points that symmetry leaves distinct, and misses further points near the edges by about 1 meV.", "Each mass is that of one parabolic band with as many holes and the same conductivity or Seebeck coefficient.", "The values without an axis are for grains of all orientations side by side.", "While one sign of carrier conducts, the coefficient depends on how the relaxation time changes with energy, and not on its length. The second set of values has scattering in proportion to the density of states, which in doped crystals missed measurements by more, nearly always falling short, and sometimes had the wrong sign.", "Doping only moves the Fermi level in the static crystal's bands, which is crude at 10²¹ per cm³. Phonon drag and polarons are left out, and whether the crystal can be so doped or so heated isn't calculated.", "The remaining notes are on the crystal's structure and ground state.", "The gap of a halide in r²SCAN is typically 25 to 35% too narrow, by our tests."], "caution": "Some of these results are doubtful; see the notes after them.", "values": {"net_doping_per_cm3": [1e+18, 1e+19, 1e+20, 1e+21], "seebeck_coefficient_microvolt_per_K": {"300 K": [769, 571, 376, 200], "600 K": [873, 675, 477, 282], "900 K": [919, 721, 522, 325]}, "seebeck_coefficient_with_scattering_by_density_of_states_microvolt_per_K": {"300 K": [641, 443, 250, 88], "600 K": [782, 584, 387, 198], "900 K": [861, 663, 465, 271]}, "seebeck_coefficient_by_axis_microvolt_per_K": {"a": {"300 K": [782, 584, 388, 206], "600 K": [877, 679, 481, 285], "900 K": [930, 732, 534, 337]}, "b": {"300 K": [756, 558, 364, 192], "600 K": [867, 669, 471, 276], "900 K": [909, 710, 512, 315]}, "c": {"300 K": [796, 598, 401, 217], "600 K": [884, 686, 488, 292], "900 K": [930, 732, 534, 337]}}, "conductivity_over_relaxation_time_1e18_per_ohm_m_s": {"300 K": [0.0063, 0.063, 0.62, 5.5], "600 K": [0.0035, 0.035, 0.35, 3.3], "900 K": [0.0025, 0.025, 0.25, 2.4]}, "conductivity_over_relaxation_time_by_axis_1e18_per_ohm_m_s": {"a": {"300 K": [0.004, 0.04, 0.4, 3.7], "600 K": [0.0024, 0.024, 0.24, 2.3], "900 K": [0.0018, 0.018, 0.18, 1.7]}, "b": {"300 K": [0.011, 0.11, 1.1, 9.3], "600 K": [0.0058, 0.058, 0.58, 5.4], "900 K": [0.004, 0.04, 0.4, 3.9]}, "c": {"300 K": [0.0037, 0.037, 0.36, 3.5], "600 K": [0.0024, 0.024, 0.23, 2.3], "900 K": [0.0018, 0.018, 0.18, 1.7]}}, "fermi_level_below_the_valence_band_top_eV": {"300 K": [-0.16, -0.1, -0.04, 0.03], "600 K": [-0.4, -0.28, -0.16, -0.04], "900 K": [-0.67, -0.49, -0.31, -0.13]}, "conductivity_mass_in_electron_masses": {"300 K": [4.5, 4.5, 4.6, 5.1], "600 K": [8.0, 8.0, 8.1, 8.5], "900 K": [11, 11, 11, 12]}, "seebeck_mass_in_electron_masses": {"300 K": [8.5, 8.5, 8.7, 9.6], "600 K": [9.5, 9.5, 9.5, 9.5], "900 K": [9.0, 9.0, 9.0, 8.9]}, "highest_power_factor_over_relaxation_time_1e10_W_per_m_K2_s": {"300 K": 22, "600 K": 26, "900 K": 26}, "doping_at_that_power_factor_per_cm3": {"300 K": 1e+21, "600 K": 1e+21, "900 K": 1e+21}, "seebeck_coefficient_at_that_power_factor_microvolt_per_K": {"300 K": 200, "600 K": 282, "900 K": 325}, "gap_of_these_bands_eV": 8.36}, "structure": {"cell": {"a": 3.588, "b": 7.747, "c": 6.886}, "sites": [["Y", "4c", 0, 0.2511, 0.25], ["F", "4c", 0, 0.5506, 0.25], ["F", "8f", 0, 0.1565, 0.5663]], "relaxed_in": "r²SCAN", "starting_structure": "a calculated one from the Open Quantum Materials Database"}, "ground_state": {"method": "r²SCAN", "program": "dft", "energy_above_hull_meV_per_atom": 27, "magnetic_order": "none"}, "notes_on_the_results": {"notes": ["The bands have a gap of 8.36 eV, against a gap of 8.36 eV without spin–orbit coupling.", "Within 0.3 eV of their top, the valence bands have maxima at Γ (one valley), at a point near k = (0, 0.69, 0) (2 valleys, 0.04 eV lower), at a point near k = (0.5, 0, 0) (2 valleys, 0.06 eV lower), at a point near k = (0.28, 0.31, 0) (4 valleys, 0.13 eV lower) and further off at other points. Here k is in the reciprocal axes of the conventional cell. Valleys with a barrier of under 15 meV between them count as one.", "The highest power factor is sought among the dopings of 10¹⁷ to 10²¹ per cm³ that give the coefficient the carriers' own sign, and leave the Fermi level within 0.5 eV of the gap. At 300, 600 and 900 K it is still rising at one of those limits.", "The remaining notes are on the crystal's structure and ground state.", "The crystal lies 27 meV per atom above another structure of this formula, a measured one (COD 4124705) in space group Pnma."]}, "run_times": {"this_property": ["r²SCAN+SOC single point with band energies, 2 runs (8 atoms, 120 k-points): 16 s (bands at 88 k-points) and 16 s (bands at 102 k-points) on 16 vCPUs (Intel Xeon).", "BoltzTraP2, band interpolation and Boltzmann transport (8 atoms, 13 bands, 150 irreducible k-points): 6 s on 4 vCPUs (AMD EPYC).", "BoltzTraP2, band interpolation and search for valleys (8 atoms, 13 bands, 150 irreducible k-points): 2 s on 4 vCPUs (AMD EPYC).", "Together these used 9.1 vCPU-minutes."]}}